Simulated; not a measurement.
{"formula": "TlMnAs3S6", "space_group": "P31c", "property": "band gap and magnetic moments under pressure", "method": {"name": "r²SCAN, from cells of slightly less and more volume with the shape and atoms relaxed, at 0 K", "program": "dft", "known_error": "In our tests of r²SCAN on nine mostly stiff crystals without moments, the gap's dE/d ln V was on average 1.0 eV from the measured one and its dE/dP 7 meV per GPa, though a soft crystal's error per GPa can be many times that, and those tests say nothing of a magnet's slopes."}, "notes": ["The slopes leave out spin–orbit coupling, which can change them.", "The remaining notes are on the crystal's structure and ground state.", "r²SCAN can choose the wrong magnetic order, or give one to a crystal that really has none."], "caution": "The crystal's structure or ground state is in some doubt; see the notes after the results.", "values": {"gap_slope_with_pressure_meV_per_GPa": -142, "gap_slope_with_log_volume_eV": 2.08, "least_direct_gap_slope_with_log_volume_eV": 2.03, "log_moment_slope_with_log_volume": 0.04, "hydrostatic_bulk_modulus_GPa": 14.6}, "structure": {"cell": {"a": 9.848, "c": 6.467}, "sites": [["Tl", "2b", "1/3", "2/3", 0], ["Mn", "2a", 0, 0, 0.2302], ["As", "6c", 0.0784, 0.3686, 0.4336], ["S", "6c", 0.0344, 0.4966, 0.7033], ["S", "6c", 0.1163, 0.2402, 0.9823]], "relaxed_in": "r²SCAN", "starting_structure": "a measured one from the Crystallography Open Database"}, "ground_state": {"method": "r²SCAN", "program": "dft", "energy_above_hull_meV_per_atom": 4, "band_gap_eV": 1.6, "band_gap_with_spin_orbit_eV": 1.57, "magnetic_order": "antiferromagnetic"}, "notes_on_the_results": {"notes": ["With 2% less and more volume (steps of 0.02 in ln V), and the shape and atoms relaxed, in the same magnetic order, the pressure changes by +0.31 and −0.27 GPa, which is a bulk modulus of 14.6 GPa. Each 1% of volume changes a by 0.44% and c by 0.11%.", "The r²SCAN gap changes by −43 meV when squeezed and by +40 meV when stretched, so dE/d ln V is 2.08 eV and dE/dP is −142.4 meV per GPa.", "The least direct gap changes by −42 meV when squeezed and by +39 meV when stretched, so its dE/d ln V is 2.03 eV and its dE/dP is −138.6 meV per GPa.", "The integral of the spin density's size, which is 0.44 μB per atom, changes by −0.08% when squeezed and by +0.08% when stretched, so d ln m/d ln V is 0.04.", "The remaining notes are on the crystal's structure and ground state.", "Without a U, the gap in r²SCAN of a compound with moments on an open d shell can be several times too narrow."]}, "run_times": {"this_property": ["r²SCAN relaxation in a fixed cell, 7 runs (44 atoms, 40 k-points, spin-polarised): from 56 s (1 step) to 2.8 min (6 steps) on 16 vCPUs (AMD EPYC), summing to 15 min.", "r²SCAN single point with band energies, 3 runs (44 atoms, 40 k-points, bands at 37 k-points, spin-polarised): 94 s to 2.0 min each on 16 vCPUs (AMD EPYC), summing to 5.2 min.", "Together these used 5.4 vCPU-hours."]}}